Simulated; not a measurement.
{"formula": "HfIn3", "space_group": "I4/mmm", "property": "plasma frequency and Fermi velocity", "method": {"name": "r²SCAN", "program": "The DFT code and BoltzTraP2 26.3.1", "known_error": "In our tests on 28 metals, its plasma frequencies missed the measured ones by 13% in the median and were mostly too high, most of all in the magnets Fe and FeSn, at 1.7 and 2.6 times the measured."}, "notes": ["BoltzTraP2 interpolated the bands from 210 irreducible k-points. The sums over the Fermi surface are at 300 K, without spin–orbit coupling. The plasma frequency is Drude's, unscreened. All electrons are taken to have one mean free path λ, which isn't calculated. Correlations that make electrons heavier are left out."], "caution": "The crystal's structure or ground state is in some doubt; see the notes after the results.", "structure": {"cell": {"a": 4.243, "c": 9.794}, "sites": [["Hf", "2a", 0, 0, 0], ["In", "2b", 0, 0, 0.5], ["In", "4d", 0, 0.5, 0.25]], "relaxed_in": "r²SCAN", "starting_structure": "a calculated one from the Alexandria database"}, "values": {"plasma_frequency_eV": 4.74, "rms_fermi_velocity_1e5_m_per_s": 7.95, "resistivity_times_mean_free_path_1e-16_ohm_m2": 18.0, "lowest_plasma_frequency_eV": 4.38, "highest_plasma_frequency_eV": 4.91, "resistivity_times_mean_free_path_along_best_axis_1e-16_ohm_m2": 17.4, "resistivity_times_mean_free_path_along_worst_axis_1e-16_ohm_m2": 19.3}, "ground_state": {"method": "r²SCAN", "program": "dft", "energy_above_hull_meV_per_atom": 41, "magnetic_order": "none"}, "notes_on_the_results": {"notes": ["The plasma frequency is 4.91 eV in the ab plane and 4.38 along c, with a root mean square of 4.74. On their own k-mesh, these sums have 0.30 states per eV and atom at the Fermi level.", "The resistivity times λ is 17.4 × 10⁻¹⁶ Ω m² in the ab plane and 19.3 along c, with a harmonic mean of 18.0.", "The remaining notes are on the crystal's structure and ground state.", "Learned potentials relaxed some other structures of this formula and put them higher, and DFT didn't calculate them, so one may still be lower."]}, "run_times": {"this_property": ["r²SCAN single point with band energies, 3 runs (4 atoms, 512 k-points): from 7 s (bands at 89 k-points) to 16 s (bands at 320 k-points) on 4 vCPUs (AMD EPYC), summing to 36 s.", "BoltzTraP2, band interpolation and Boltzmann transport, 2 runs (4 atoms, 4 bands): 9 s (89 irreducible k-points) and 11 s (210 irreducible k-points) on 4 vCPUs (AMD EPYC).", "Together these used 3.7 vCPU-minutes."]}}